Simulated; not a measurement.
{"formula": "CuCo3S8", "space_group": "R-3", "property": "plasma frequency and Fermi velocity", "method": {"name": "r²SCAN", "program": "The DFT code and BoltzTraP2 26.3.1", "known_error": "In our tests on 28 metals, its plasma frequencies missed the measured ones by 13% in the median and were mostly too high, most of all in the magnets Fe and FeSn, at 1.7 and 2.6 times the measured."}, "notes": ["BoltzTraP2 interpolated the bands from 1650 irreducible k-points. The sums over the Fermi surface are at 300 K, without spin–orbit coupling. The plasma frequency is Drude's, unscreened. All electrons are taken to have one mean free path λ, which isn't calculated. Correlations that make electrons heavier are left out.", "These are the figures of the magnetic order that is given, and can change much with that order.", "The remaining notes are on the crystal's structure and ground state.", "Without a U, r²SCAN can turn an insulating sulfide or selenide with moments into a metal, as r²SCAN did GaV₄S₈ in our tests, though most such metals had no gap in HSE06 either.", "r²SCAN can give a metal moments that are too large, or that the real one lacks, and can choose the wrong order."], "values": {"plasma_frequency_eV": 2.31, "rms_fermi_velocity_1e5_m_per_s": 3.38, "resistivity_times_mean_free_path_1e-16_ohm_m2": 37.0, "lowest_plasma_frequency_eV": 2.21, "highest_plasma_frequency_eV": 2.36, "resistivity_times_mean_free_path_along_best_axis_1e-16_ohm_m2": 35.2, "resistivity_times_mean_free_path_along_worst_axis_1e-16_ohm_m2": 41.3, "spin_polarisation_of_current_percent": 99}, "structure": {"cell": {"a": 7.911, "c": 9.626}, "sites": [["Cu", "3a", 0, 0, 0], ["Co", "9e", 0.5, 0, 0], ["S", "6c", 0, 0, 0.3903], ["S", "18f", 0.0215, 0.2691, 0.8649]], "relaxed_in": "r²SCAN", "starting_structure": "a calculated one from the Open Quantum Materials Database"}, "ground_state": {"method": "r²SCAN", "program": "dft", "energy_above_hull_meV_per_atom": 34, "magnetic_order": "ferromagnetic"}, "notes_on_the_results": {"notes": ["The plasma frequency is 2.36 eV in the ab plane and 2.21 along c, with a root mean square of 2.31.", "The resistivity times λ is 35.2 × 10⁻¹⁶ Ω m² in the ab plane and 41.3 along c, with a harmonic mean of 37.0.", "The mean plasma frequency is 2.31 eV for the majority spin and 0.12 eV for the minority spin, which add in squares. In these sums the two spins have 0.24 and 0.02 states per eV and atom, with root-mean-square velocities of 3.48 and 0.74 × 10⁵ m/s. With one relaxation time, the current's spin polarisation is 99%, in favour of the majority spin."]}, "run_times": {"this_property": ["r²SCAN single point with band energies, 9 runs (12 atoms, 648 k-points, spin-polarised): from 22 s (bands at 78 k-points) to 46 s (bands at 586 k-points) on 16 vCPUs (AMD EPYC), summing to 5.2 min.", "BoltzTraP2, band interpolation and Boltzmann transport, 4 runs (12 atoms, 9 bands): from 5 s (78 irreducible k-points) to 19 s (1,650 irreducible k-points) on 4 vCPUs (AMD EPYC), summing to 38 s.", "Together these used 85 vCPU-minutes."]}}